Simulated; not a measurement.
{"formula": "NaNO2", "space_group": "Imm2", "property": "relaxed structure and ground state", "method": {"name": "r²SCANh", "program": "dft", "in_general": "The crystal is relaxed with density functional theory in a plane-wave PAW code, using r²SCANh, a hybrid of r²SCAN with a tenth of exact exchange, with spin. DFT starts from a learned potential's guess (PET-MAD or PET-OMat) where that lies near the starting structure, and from the starting structure too where the guess goes far. A few collinear magnetic orders are tried wherever a moment survives, and the relaxation keeps the starting symmetry unless such an order lowers it. All this is at 0 K, for perfectly ordered crystals, without zero-point energy, spin–orbit coupling, a Hubbard U or long-range dispersion forces. Here r²SCAN relaxes each crystal first and searches its magnetic orders. r²SCANh then relaxes it again on a coarser k-mesh, and its energy is corrected to the usual mesh by the change that r²SCAN shows between the two. That leaves an error of about 2 meV per atom in an insulator, and up to 20 in a metal. Where both functionals give a crystal no moments and a gap of over 0.15 eV, and r²SCAN shows that the coarser mesh displaces its structure, that is corrected in the same way."}, "values": {"volume_Å3_per_atom": 12.88, "density_g_per_cm3": 2.22, "formation_energy_eV_per_atom": -0.915, "band_gap_eV": 3.93, "least_direct_gap_eV": 4.11, "magnetic_order": "none"}, "structure": {"cell": {"a": 3.484, "b": 5.372, "c": 5.506}, "sites": [["Na", "2a", 0, 0, 0], ["N", "2a", 0, 0, 0.4647], ["O", "4d", 0, 0.1955, 0.5875]], "relaxed_in": "r²SCANh", "starting_structure": "a measured one from the Crystallography Open Database", "before_relaxation": {"space_group": "Imm2", "cell": {"a": 3.502, "b": 5.379, "c": 5.521}, "sites": [["Na", "2a", 0, 0, 0], ["N", "2a", 0, 0, 0.4656], ["O", "4d", 0, 0.1965, 0.5883]]}}, "measured": ["Measured at 30 K: a = 3.502 Å, b = 5.379 Å and c = 5.521 Å (Gohda et al., Acta Crystallographica B, 2000; COD 2101996). The relaxed volume is 0.9% smaller. In the measured cell, the relaxed fractional coordinates put every atom within 0.01 Å of its measured place."], "notes_on_the_results": {"notes": ["Relaxed NaNO₂: space group Imm2, 4 atoms in the primitive cell, 12.88 Å³ per atom, 2.22 g/cm³", "Neighbours: Na has 6 O (4 at 2.44 and 2 at 2.50 Å) and 1 N at 2.56 Å [1 more N at 2.95 Å]. N has 2 O at 1.25 Å (114° apart) and 1 Na at 2.56 Å. O has 1 N at 1.25 Å and 3 Na (2 at 2.44 and 1 at 2.50 Å). The shortest Na–Na distance is 3.48 Å.", "Formation energy: −0.915 eV per atom, from bcc Na (space group Im-3m), N₂ molecules and O₂ molecules.", "Magnetism: no moments.", "r²SCAN had relaxed the crystal to 12.96 Å³ per atom.", "Band gap (r²SCANh): 3.93 eV, indirect, from the zone-boundary point k = (0.5, 0.5, 0) to a point near k = (0.44, 0, 0). The least direct gap is 4.11 eV, at a point near k = (0.47, 0, 0). The nitrite ion also absorbs light near 3.5 eV, by an excitation within the ion, which a band gap leaves out (in water at 354 nm: Holliman et al., 2017, Sci. Rep. 7, 11105). On this structure r²SCAN's gap is 2.89 eV, from the zone-boundary point k = (0.5, 0.5, 0.5) to a point near k = (0.44, 0, 0), and its least direct gap is 3.06 eV. Here k is in the reciprocal axes of the conventional cell."]}, "run_times": {"this_calculation": ["The learned potential PET-MAD, first guess at the structure, which DFT may not use (4 atoms): 13 s on 4 vCPUs (Intel Xeon).", "r²SCAN single point, 4 runs (4 atoms): from 3 s (768 k-points) to 10 s (180 k-points, spin-polarised) on 4 vCPUs, summing to 22 s.", "r²SCAN relaxation (4 atoms, 180 k-points, 5 steps): 9 s on 4 vCPUs (AMD EPYC).", "r²SCANh relaxation (4 atoms, 144 k-points, 4 steps): 46 s on 16 vCPUs (Intel Xeon).", "r²SCAN single point with band energies, 3 runs (4 atoms, 180 k-points): from 2 s (bands at 15 k-points) to 7 s (bands at 196 k-points) on 4 vCPUs, summing to 12 s.", "r²SCANh single point with band energies (4 atoms, 256 k-points, bands at 3 k-points): 24 s on 16 vCPUs (Intel Xeon).", "Together these used 22 vCPU-minutes."]}}